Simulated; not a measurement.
{"formula": "Fr5ClF4", "space_group": "C2/m", "property": "band gap", "method": {"name": "HSE06, without phonons or spin–orbit coupling, but for the values that name the coupling", "program": "dft"}, "notes": ["The change that spin–orbit coupling makes to the gap is from HSE06 made self-consistent with it.", "Coordinates of k are in the reciprocal axes of the conventional cell.", "The remaining notes are on the crystal's structure and ground state.", "Nearly all the compounds of Fr from which the hull is built are copies of like elements' compounds, so a missing competing phase is likelier than usual."], "structure": {"cell": {"a": 14.664, "b": 4.395, "c": 11.061, "beta": 119.6}, "sites": [["Fr", "2a", 0, 0, 0], ["Fr", "4i", 0.2076, 0, 0.8228], ["Fr", "4i", 0.3843, 0, 0.6209], ["Cl", "2c", 0, 0, 0.5], ["F", "4i", 0.205, 0, 0.2847], ["F", "4i", 0.4098, 0, 0.1045]], "relaxed_in": "r²SCAN+rVV10", "starting_structure": "a guess, made by putting other elements into another crystal's structure, with its cell estimated from like compounds, by learned potentials and a fit to DFT's volumes"}, "values": {"band_gap_eV": 5.88, "gap_type": "direct", "valence_top_at": "Γ", "conduction_bottom_at": "Γ", "least_direct_gap_eV": 5.88, "band_gap_with_spin_orbit_eV": 5.72, "gap_type_with_spin_orbit": "indirect", "least_direct_gap_with_spin_orbit_eV": 5.77}, "ground_state": {"method": "r²SCAN+rVV10", "program": "dft", "energy_above_hull_meV_per_atom": 34, "band_gap_eV": 5.02, "band_gap_with_spin_orbit_eV": 4.86, "magnetic_order": "none"}, "notes_on_the_results": {"notes": ["The valence bands are as high at the zone-boundary point k = (1, 0, −0.5), to within 0.01 eV."], "on_the_method": {"known_error": "In our tests on ten ionic halides to which it gave 4 to 6 eV, HSE06 was 1.1 to 2.6 eV narrower than the measured band gap."}}, "run_times": {"this_property": ["HSE06 single point with band energies, 2 runs (10 atoms, 24 k-points): 17 s (bands at 5 k-points) and 23 s (bands at 2 k-points) on 16 vCPUs (Intel Xeon).", "HSE06+SOC single point with band energies (10 atoms, 24 k-points, bands at 2 k-points): 28 min on 32 vCPUs (Intel Xeon).", "Together these used 15 vCPU-hours."]}}